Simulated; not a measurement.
{"formula": "BaWO4", "space_group": "Cmcm", "property": "Seebeck coefficient against doping and temperature", "of": {"carriers": "holes"}, "method": {"name": "Boltzmann equation at a constant relaxation time, on HSE06's bands with spin–orbit coupling, as our own script fitted them to its levels and r²SCAN's", "program": "The DFT code and BoltzTraP2 26.3.1", "known_error": "In our only tests with gaps over 1 eV in r²SCAN, on three oxides and TiCoSb, whose gaps reach 2.2 eV, it fell short of all 14 measured coefficients, typically by a third."}, "notes": ["BoltzTraP2 interpolated the bands from 247 k-points that symmetry leaves distinct, and misses further points near the edges by about 1 meV.", "Each mass is that of one parabolic band with as many holes and the same conductivity or Seebeck coefficient.", "The values without an axis are for grains of all orientations side by side.", "While one sign of carrier conducts, the coefficient depends on how the relaxation time changes with energy, and not on its length. The second set of values has scattering in proportion to the density of states, which in doped crystals missed measurements by more, nearly always falling short, and sometimes had the wrong sign.", "Doping only moves the Fermi level in the static crystal's bands, which is crude at 10²¹ per cm³. Phonon drag and polarons are left out, and whether the crystal can be so doped or so heated isn't calculated.", "The remaining notes are on the crystal's structure and ground state.", "The gap in r²SCAN is typically 20 to 30% too narrow, by our tests."], "caution": "Some of these results are doubtful; see the notes after them.", "structure": {"cell": {"a": 3.955, "b": 14.457, "c": 5.939}, "sites": [["Ba", "4c", 0, 0.3605, 0.25], ["W", "4c", 0, 0.0953, 0.25], ["O", "4a", 0, 0, 0], ["O", "4c", 0, 0.5821, 0.25], ["O", "8f", 0, 0.1815, 0.0312]], "relaxed_in": "r²SCAN", "starting_structure": "a calculated one from the Materials Project"}, "values": {"net_doping_per_cm3": [1e+18, 1e+19, 1e+20, 1e+21], "seebeck_coefficient_microvolt_per_K": {"300 K": [738, 540, 348, 184], "600 K": [839, 641, 443, 249], "900 K": [874, 676, 478, 280]}, "seebeck_coefficient_with_scattering_by_density_of_states_microvolt_per_K": {"300 K": [616, 418, 228, 95], "600 K": [776, 578, 382, 209], "900 K": [848, 650, 452, 263]}, "seebeck_coefficient_by_axis_microvolt_per_K": {"a": {"300 K": [744, 546, 352, 182], "600 K": [836, 637, 439, 245], "900 K": [869, 671, 472, 274]}, "b": {"300 K": [697, 500, 310, 168], "600 K": [830, 632, 435, 247], "900 K": [901, 703, 505, 312]}, "c": {"300 K": [742, 545, 355, 200], "600 K": [853, 655, 457, 263], "900 K": [878, 680, 481, 282]}}, "conductivity_over_relaxation_time_1e18_per_ohm_m_s": {"300 K": [0.0091, 0.091, 0.89, 8.0], "600 K": [0.0073, 0.073, 0.73, 7.0], "900 K": [0.0066, 0.066, 0.66, 6.5]}, "conductivity_over_relaxation_time_by_axis_1e18_per_ohm_m_s": {"a": {"300 K": [0.018, 0.18, 1.8, 16], "600 K": [0.014, 0.14, 1.4, 14], "900 K": [0.013, 0.13, 1.3, 12]}, "b": {"300 K": [0.0032, 0.032, 0.3, 2.3], "600 K": [0.0021, 0.021, 0.2, 1.9], "900 K": [0.0019, 0.019, 0.19, 1.9]}, "c": {"300 K": [0.0061, 0.061, 0.59, 5.3], "600 K": [0.0054, 0.054, 0.54, 5.3], "900 K": [0.0051, 0.051, 0.51, 5.0]}}, "fermi_level_below_the_valence_band_top_eV": {"300 K": [-0.15, -0.09, -0.03, 0.05], "600 K": [-0.37, -0.25, -0.13, 0.0], "900 K": [-0.61, -0.43, -0.25, -0.06]}, "conductivity_mass_in_electron_masses": {"300 K": [3.1, 3.1, 3.2, 3.5], "600 K": [3.9, 3.9, 3.9, 4.0], "900 K": [4.3, 4.3, 4.3, 4.4]}, "seebeck_mass_in_electron_masses": {"300 K": [6.6, 6.7, 6.9, 8.4], "600 K": [7.3, 7.3, 7.3, 7.3], "900 K": [6.4, 6.4, 6.4, 6.2]}, "highest_power_factor_over_relaxation_time_1e10_W_per_m_K2_s": {"300 K": 27, "600 K": 44, "900 K": 51}, "doping_at_that_power_factor_per_cm3": {"300 K": 1e+21, "600 K": 1e+21, "900 K": 1e+21}, "seebeck_coefficient_at_that_power_factor_microvolt_per_K": {"300 K": 184, "600 K": 249, "900 K": 280}, "gap_of_these_bands_eV": 3.43}, "ground_state": {"method": "r²SCAN", "program": "dft", "energy_above_hull_meV_per_atom": 109, "magnetic_order": "none"}, "notes_on_the_results": {"notes": ["The bands are r²SCAN's, corrected by a fit to HSE06's own levels at 42 k-points. Near the edges the fit misses a point that is left out of it by about 3 meV, on average.", "The bands have a gap of 3.43 eV, against a gap of 2.47 eV in r²SCAN with spin–orbit coupling.", "Within 0.3 eV of their top, the valence bands have maxima at the zone-boundary point k = (0.5, 0.5, 0) (2 valleys), at Γ (one valley, 0.05 eV lower), at a point near k = (0.48, 0, 0.1) (2 valleys, 0.07 eV lower) and at a point near k = (0.49, 0.01, 0) (2 valleys, 0.10 eV lower). Here k is in the reciprocal axes of the conventional cell. Valleys with a barrier of under 15 meV between them count as one.", "The highest power factor is sought among the dopings of 10¹⁷ to 10²¹ per cm³ that give the coefficient the carriers' own sign, and leave the Fermi level within 0.5 eV of the gap. At 300, 600 and 900 K it is still rising at one of those limits.", "The remaining notes are on the crystal's structure and ground state.", "The crystal lies 109 meV per atom above another structure of this formula, one from the Materials Project in space group I4_1/a."]}, "run_times": {"this_property": ["r²SCAN+SOC single point with band energies, 5 runs (12 atoms, 48 k-points): from 13 s (bands at 51 k-points) to 36 s (bands at 104 k-points) on 16 vCPUs, summing to 1.7 min.", "Gaussian-process model of a hybrid's correction to the bands, 3 runs: 1 to 2 s each on 4 vCPUs (Intel Xeon), summing to 4 s.", "HSE06+SOC single point with band energies, 2 runs (12 atoms, 36 k-points, light settings): 63 s (bands at 12 k-points) and 1.8 min (bands at 18 k-points) on 16 vCPUs (Intel Xeon).", "BoltzTraP2, band interpolation and Boltzmann transport (12 atoms, 11 bands, 247 irreducible k-points): 5 s on 4 vCPUs (Intel Xeon).", "BoltzTraP2, band interpolation and search for valleys (12 atoms, 11 bands, 247 irreducible k-points): 3 s on 4 vCPUs (Intel Xeon).", "Together these used 73 vCPU-minutes."]}}